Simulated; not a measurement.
{"formula": "CsSmCdSe3", "space_group": "Cmcm", "property": "the f ion's valence, multiplet and levels, and the gap that they leave", "method": {"name": "the Hubbard-I limit, starting from the crystal as relaxed in r²SCAN+rVV10", "program": "Elk 10.2.4; Quantum ESPRESSO 7.5 for the free ion's tabulated level and orbital", "run_in": "PBEsol", "as_run": ["Hubbard-I limit, from all-electron PBEsol without spin in Elk, with Sm's 4f electrons held in its core. The model omits their mixing with the bands, and their crystal field. The count is changed on every Sm at once, so a dilute one's levels may differ."], "by_quantity": ["effective moment of the f ion: the free ion's multiplets, at 300 K", "position of the lowest empty 4f level, valence of the f ion: Hubbard-I limit"], "in_general": "All-electron PBEsol holds the f electrons in the core. Half an electron more or fewer gives the energy to gain or lose one. The free ion's multiplets are added, scaled to the lanthanides' measured spectra and ionisation energies (NIST). Mixing, crystal field and relaxation are left out. The loss energy is within 0.4 eV of EuO's and Ce₂O₃'s measured gaps, the gain energy 1 eV under Eu₂O₃'s (arXiv:1203.6771, cond-mat/0503667). Elk gives the crystal's levels, Quantum ESPRESSO the free ion's level and orbital, and TRIQS its multiplets. Our own scripts integrate the orbital's repulsion, add these up and choose the valence.", "caveats": ["PBEsol puts the filled bands too high.", "The f level, and any gap that it sets, moves by about 0.3 eV with the size of the sphere in which the f electrons are held.", "Our PAW files hold the 4f electrons of Sm in the core, as those of a trivalent ion, so its 4f moments and levels are left out unless a method treats that shell by name."]}, "notes": ["Hubbard-I limit, from all-electron PBEsol without spin in Elk, with Sm's 4f electrons held in its core. The model omits their mixing with the bands, and their crystal field. The count is changed on every Sm at once, so a dilute one's levels may differ."], "structure": {"cell": {"a": 4.306, "b": 15.795, "c": 11.225}, "sites": [["Cs", "4c", 0, 0.2572, 0.25], ["Sm", "4a", 0, 0, 0], ["Cd", "4c", 0, 0.5419, 0.25], ["Se", "4c", 0, 0.9399, 0.25], ["Se", "8f", 0, 0.3771, 0.5483]], "relaxed_in": "r²SCAN+rVV10", "starting_structure": "a measured one from the Crystallography Open Database"}, "values": {"f_ion's_valence_in_the_Hubbard-I_limit": 3, "energy_to_lift_an_f_electron_into_the_empty_bands_in_the_Hubbard-I_limit_in_eV": 6.9, "energy_to_bring_an_electron_from_the_filled_bands_into_the_f_shell_in_the_Hubbard-I_limit_in_eV": 2.0, "gap_in_the_Hubbard-I_limit_where_it_is_zero_or_a_4f_level_sets_it_in_eV": null, "PBEsol_gap_of_the_bands_other_than_f_at_the_valence_in_the_Hubbard-I_limit_in_eV": 1.9, "free_f_ion's_effective_moment_at_300_K_in_μB": 1.6}, "notes_on_the_results": {"notes": ["Sm is trivalent here, with five 4f electrons. For each Sm, it would cost 6.9 eV to lift one into the empty bands and 2.0 eV to bring one in from the filled bands.", "With trivalent Sm, the other bands have a gap of 1.9 eV, which PBEsol usually makes 1 to 2 eV too small. PBEsol puts the filled bands too high. With Eu³⁺ filling the cells of 15 hosts, the cost of gaining an electron came out 0.2 to 2 eV under the peak of its charge-transfer absorption in them (Dorenbos, J. Mater. Chem. C 11, 8129, 2023), and least so beside Ti, V or S. The 4f levels lie outside that gap, though they may lie just inside the true one.", "Before rounding, the two costs add up to 8.9 eV. Of that, 1.9 eV is the bands' gap, and −0.3 eV comes from Hund's rules and spin–orbit coupling. The other 7.3 eV is mostly the screened repulsion U between evenly spread 4f electrons, and partly the Fermi level's shift as the other bands fill or empty.", "The free ion's ground multiplet is ⁶H5/2, with g = 0.30 and a saturated moment of 0.7 μB, and the next lies 135 meV higher. Its effective moment at 300 K is 1.6 μB, against 0.9 from that multiplet alone.", "Leaving the ion in an excited multiplet gives further strong peaks, which cost up to 2.7 eV more in photoemission, and up to 3.5 eV more in inverse photoemission."]}, "run_times": {"this_calculation": ["Elk, PBEsol all-electron ground state with f electrons in the core, 3 runs (12 atoms): 3.8 to 5.4 min each on 16 vCPUs (AMD EPYC), summing to 13 min."]}}